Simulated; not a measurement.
{"material": "amorphous SiO₂/largely crystalline HfO₂ with an oxide layer of 50% P and 50% Tc", "family": "dipole layers between amorphous silica and largely crystalline hafnia", "design": {"dopant": "P", "codopant": "Tc", "share": 50}, "added_cations_1e14_per_cm2": {"P": 3.63, "Tc": 3.63}, "method": "Learned potentials made this structure. NEP89 quenched the two films, and PET-MAD relaxed them, and then, with every mass set to 25 u, melted the middle of the stack at 5000 K, held it at 3200 K for 4.5 ps, cooled it to 1400 K in 9 ps and then to 100 K, and relaxed it. r²SCAN at 500 eV (PAW, Γ point, dipole correction) then relaxed it for up to 12 steps, towards 0.12 eV/Å. Atoms tagged 0 stayed where the potentials put them, and those tagged 2 moved as one body. The undoped stacks' and crystalline oxides' values were calculated beforehand in the DFT code, with the same PAW files. A threshold shift is the vacuum step of a blank, which is the same stack with a layer of HfO₂, less this stack's. In trials with P alone, no chain of bonds joined the silica to the hafnia in 3 of 16 cells. The shift of such a cell is that of two separate faces with the oxide between them, and not of a bonded gate stack. In trials with Tc alone, no chain of bonds joined the silica to the hafnia in 8 of 11 cells. The shift of such a cell is that of two separate faces with the oxide between them, and not of a bonded gate stack.", "check_against_measurements": "This method missed its check: for six elements, differences between mean shifts were 0.32 V off, where 0.25 was allowed and predicting no change gives 0.44. That supports a large change's direction, and not its size. The other quantities are unchecked. No measured shift was compared for P. No measured shift was compared for Tc.", "limits": "There is no silicon channel, gate metal or fixed charge, and the layer was put at the interface by hand. The potentials have no explicit long-range electrostatics. PET-MAD's energies favour large dipoles more than r²SCAN's do, so it probably exaggerates differences between layers. The slab's free faces can set its gap. The melt's height is fixed by an assumed volume for each oxide, which the added thickness mostly repeats.", "note": "This is one small glass. Its step scatters from glass to glass by 0.6 to 1.2 V, depending on the layer, so only the mean of many is a prediction. A state's shares are as the DFT code divides it among the atoms, and another division would give other shares.", "zero_of_the_shifts": "The blank only adds HfO₂ to HfO₂, which should shift nothing, yet its vacuum step lies 0.26 ± 0.05 V from that of the stack with no layer, for an unknown cause. So the zero of these shifts is unsure by about that much, and those from the blank were mostly more negative than the measured ones.", "left_out_of_the_mean_because": "the gap was under 0.2 eV", "r2SCAN": {"vacuum_step_hafnia_less_silica_eV": -3.155, "slab_gap_eV": 0.055, "highest_filled_state_shares": {"Si": 0.02, "O": 0.95, "Hf": 0.01, "P": 0.03, "Tc": 0.0}, "lowest_empty_state_shares": {"Si": 0.0, "O": 0.45, "Hf": 0.04, "P": 0.0, "Tc": 0.51}, "threshold_shift_V": 1.629, "largest_force_left_eV_per_angstrom": 0.099, "dopants": {"P": {"effective_coordination_number": 3.77, "oxygen_bond_angstrom": 1.536, "share_of_its_oxygens_on_Si": 0.0, "share_of_its_oxygens_on_Hf": 0.5}, "Tc": {"effective_coordination_number": 4.22, "oxygen_bond_angstrom": 1.749, "share_of_its_oxygens_on_Si": 0.0, "share_of_its_oxygens_on_Hf": 0.42}}, "Si_O_Si_bridges": 48, "oxygens_on_one_Si": 0, "O_O_bonds": 0}, "structure_from_the_learned_potentials": {"cell_angstrom": [10.5, 10.5, 32.0], "elements": "Si Si O O Si O Si O Si Si O O O O O O Si O O Si O O Si O O O O O Si O O O O Si O O Si Si O O Si O Si Si O O Si Si O O O O O O Si O O O O O O O Si O O Si O Si Si O O Si O O O Hf Hf O Hf Hf O Hf Hf O O O O O O Hf O O O O O O O O O Hf Hf O O O Hf Hf O O O Hf O O O O Hf O Hf O O Hf Hf O Hf Hf Hf Hf O O O O O Hf O Hf O O O O O Hf O O O Hf O O O O O P Tc P Tc O O O O O Tc O O O Tc O O O O P O P O O O O O O", "tags": "10101111000111100010000110110000000110011110001110101001110001100001000111221222111212212211122122212112111212222121112212112121112222112121112211111111111111111111111111111111", "positions_angstrom": [[0.826, 4.015, 12.167], [3.743, 7.962, 6.464], [9.615, 7.855, 12.972], [6.683, 7.696, 8.359], [9.264, 6.409, 12.282], [1.213, 7.811, 9.79], [6.264, 9.597, 12.331], [2.713, 5.626, 9.509], [7.82, 4.75, 7.517], [2.595, 2.684, 7.793], [5.491, 1.182, 6.63], [2.567, 0.776, 12.843], [5.006, 5.454, 12.795], [5.247, 0.19, 13.037], [6.06, 9.832, 10.709], [7.615, 5.301, 9.035], [2.109, 6.927, 8.773], [10.08, 1.79, 8.629], [6.073, 6.712, 10.74], [6.416, 6.373, 9.243], [4.412, 10.348, 8.592], [3.906, 3.559, 8.112], [4.159, 0.345, 7.056], [7.851, 9.854, 12.66], [5.909, 8.077, 12.83], [9.396, 4.462, 7.353], [4.334, 2.788, 12.919], [4.262, 1.182, 10.854], [6.806, 7.455, 6.747], [1.114, 6.364, 7.641], [6.284, 1.548, 9.126], [2.072, 2.208, 9.229], [2.573, 7.153, 5.612], [4.028, 4.717, 9.233], [5.128, 5.672, 8.58], [0.381, 3.584, 10.627], [10.083, 8.013, 9.896], [6.64, 1.864, 7.561], [7.368, 5.939, 6.491], [2.401, 4.499, 12.305], [0.985, 1.072, 12.544], [10.315, 5.205, 12.595], [9.405, 9.377, 12.424], [9.496, 8.738, 6.819], [3.752, 9.564, 6.164], [1.523, 3.654, 7.12], [4.096, 1.228, 12.473], [0.596, 2.167, 9.848], [4.446, 4.106, 10.656], [0.493, 5.216, 5.424], [7.702, 6.039, 12.628], [6.892, 3.44, 7.284], [0.668, 2.612, 13.025], [9.544, 8.254, 8.38], [1.056, 6.641, 6.049], [9.425, 6.731, 10.657], [9.695, 9.294, 10.811], [0.665, 1.013, 10.954], [3.296, 7.754, 8.028], [2.926, 1.389, 6.902], [8.011, 1.134, 7.164], [10.46, 10.43, 13.116], [4.027, 4.244, 12.227], [10.473, 7.84, 5.867], [5.292, 7.533, 6.131], [9.605, 1.288, 7.135], [10.063, 10.273, 6.754], [5.276, 0.461, 9.83], [0.107, 3.94, 6.416], [7.954, 8.522, 6.277], [10.096, 2.412, 6.027], [6.171, 6.532, 12.342], [3.181, 2.234, 22.834], [8.432, 8.022, 20.744], [1.936, 3.993, 24.759], [8.656, 0.492, 26.141], [6.998, 2.351, 21.197], [4.654, 7.498, 24.566], [3.409, 0.494, 26.151], [6.07, 2.244, 25.04], [5.757, 2.195, 22.87], [2.076, 8.943, 20.808], [1.863, 5.625, 21.086], [9.907, 3.996, 24.555], [0.473, 4.019, 20.996], [9.906, 0.495, 24.559], [4.705, 2.248, 26.517], [5.937, 9.468, 22.833], [4.655, 0.498, 24.563], [0.823, 5.744, 25.041], [0.522, 2.198, 22.961], [2.992, 3.854, 20.942], [1.997, 5.504, 19.032], [9.904, 7.496, 24.556], [1.935, 7.496, 24.761], [8.5, 9.152, 22.903], [9.953, 2.247, 26.515], [7.513, 9.245, 26.565], [7.513, 5.74, 26.57], [6.928, 7.728, 17.942], [6.07, 9.244, 25.043], [3.216, 5.646, 22.724], [8.713, 0.198, 15.479], [2.263, 2.245, 26.576], [9.596, 0.541, 22.5], [1.718, 2.315, 21.31], [3.731, 3.374, 18.266], [2.264, 9.245, 26.575], [0.517, 9.345, 22.737], [3.408, 7.495, 26.153], [7.185, 0.494, 24.749], [4.655, 4.002, 24.565], [1.935, 0.495, 24.763], [3.361, 9.101, 22.542], [0.822, 2.244, 25.044], [8.195, 3.936, 20.811], [6.935, 5.585, 21.001], [5.768, 5.64, 22.876], [9.954, 9.241, 26.515], [8.659, 7.491, 26.142], [9.581, 4.085, 22.393], [7.512, 2.242, 26.564], [4.15, 0.497, 22.491], [4.385, 7.318, 22.468], [0.822, 9.244, 25.044], [9.852, 7.518, 22.415], [7.185, 3.994, 24.75], [1.45, 1.722, 18.769], [8.136, 9.457, 17.589], [3.229, 7.235, 20.817], [7.182, 7.492, 24.757], [3.408, 3.994, 26.152], [9.954, 5.742, 26.512], [8.658, 3.992, 26.14], [0.519, 5.76, 22.921], [6.726, 6.253, 19.188], [4.705, 5.745, 26.527], [8.745, 3.028, 16.158], [2.262, 5.745, 26.572], [4.361, 3.936, 22.466], [5.141, 0.823, 20.734], [8.534, 5.912, 22.317], [4.707, 9.247, 26.521], [6.068, 5.742, 25.048], [0.691, 7.372, 20.932], [6.321, 1.808, 15.921], [8.893, 6.832, 17.627], [9.344, 5.923, 15.174], [10.443, 1.226, 20.764], [8.771, 6.89, 16.101], [7.23, 9.104, 21.456], [9.213, 9.671, 16.546], [7.876, 1.881, 15.316], [5.693, 3.953, 20.929], [8.49, 2.304, 22.675], [4.782, 0.32, 18.211], [9.528, 8.388, 15.753], [6.068, 7.562, 21.34], [2.926, 4.74, 17.678], [7.239, 7.258, 15.982], [3.097, 9.191, 19.063], [6.729, 1.607, 19.177], [0.117, 0.676, 18.879], [1.875, 4.282, 16.438], [5.036, 8.409, 17.625], [7.825, 2.298, 13.696], [9.16, 1.43, 18.558], [5.782, 0.45, 19.364], [6.399, 9.525, 19.609], [3.896, 9.438, 17.766], [7.848, 0.361, 21.271], [0.346, 9.593, 19.63], [0.013, 10.252, 17.132], [2.522, 0.463, 21.141], [3.139, 9.781, 16.571], [4.081, 5.813, 17.065]]}, "structure_after_r2SCAN": {"cell_angstrom": [10.5, 10.5, 32.0], "elements": "Si Si O O Si O Si O Si Si O O O O O O Si O O Si O O Si O O O O O Si O O O O Si O O Si Si O O Si O Si Si O O Si Si O O O O O O Si O O O O O O O Si O O Si O Si Si O O Si O O O Hf Hf O Hf Hf O Hf Hf O O O O O O Hf O O O O O O O O O Hf Hf O O O Hf Hf O O O Hf O O O O Hf O Hf O O Hf Hf O Hf Hf Hf Hf O O O O O Hf O Hf O O O O O Hf O O O Hf O O O O O P Tc P Tc O O O O O Tc O O O Tc O O O O P O P O O O O O O", "tags": "10101111000111100010000110110000000110011110001110101001110001100001000111221222111212212211122122212112111212222121112212112121112222112121112211111111111111111111111111111111", "positions_angstrom": [[0.817, 4.027, 12.16], [3.743, 7.962, 6.464], [9.595, 7.871, 12.977], [6.683, 7.696, 8.359], [9.257, 6.428, 12.263], [1.214, 7.815, 9.795], [6.26, 9.614, 12.323], [2.713, 5.625, 9.514], [7.82, 4.75, 7.517], [2.595, 2.684, 7.793], [5.491, 1.182, 6.63], [2.559, 0.795, 12.846], [5.0, 5.467, 12.802], [5.247, 0.208, 13.045], [6.053, 9.84, 10.712], [7.615, 5.301, 9.035], [2.109, 6.927, 8.773], [10.08, 1.79, 8.629], [6.084, 6.72, 10.744], [6.416, 6.373, 9.243], [4.412, 10.348, 8.592], [3.906, 3.559, 8.112], [4.159, 0.345, 7.056], [7.845, 9.886, 12.664], [5.916, 8.093, 12.835], [9.396, 4.462, 7.353], [4.335, 2.8, 12.921], [4.259, 1.191, 10.852], [6.806, 7.455, 6.747], [1.114, 6.364, 7.641], [6.284, 1.548, 9.126], [2.072, 2.208, 9.229], [2.573, 7.153, 5.612], [4.028, 4.717, 9.233], [5.128, 5.672, 8.58], [0.379, 3.594, 10.628], [10.088, 8.024, 9.886], [6.64, 1.864, 7.561], [7.368, 5.939, 6.491], [2.395, 4.5, 12.309], [0.975, 1.09, 12.545], [10.304, 5.222, 12.612], [9.394, 9.394, 12.413], [9.496, 8.738, 6.819], [3.752, 9.564, 6.164], [1.523, 3.654, 7.12], [4.091, 1.242, 12.462], [0.595, 2.175, 9.841], [4.449, 4.11, 10.66], [0.493, 5.216, 5.424], [7.7, 6.051, 12.642], [6.892, 3.44, 7.284], [0.646, 2.629, 13.03], [9.544, 8.254, 8.38], [1.056, 6.641, 6.049], [9.418, 6.746, 10.653], [9.697, 9.3, 10.813], [0.662, 1.029, 10.961], [3.296, 7.754, 8.028], [2.926, 1.389, 6.902], [8.011, 1.134, 7.164], [10.44, 10.452, 13.127], [4.022, 4.252, 12.219], [10.473, 7.84, 5.867], [5.292, 7.533, 6.131], [9.605, 1.288, 7.135], [10.063, 10.273, 6.754], [5.273, 0.468, 9.823], [0.107, 3.94, 6.416], [7.954, 8.522, 6.277], [10.096, 2.412, 6.027], [6.168, 6.546, 12.338], [3.008, 2.422, 22.923], [8.349, 8.295, 20.828], [1.77, 4.174, 24.859], [8.49, 0.673, 26.241], [6.848, 2.53, 21.296], [4.488, 7.678, 24.665], [3.243, 0.675, 26.25], [5.904, 2.424, 25.14], [5.595, 2.38, 22.974], [1.945, 9.124, 20.897], [1.749, 5.781, 21.084], [9.74, 4.177, 24.654], [0.332, 4.202, 21.093], [9.739, 0.676, 24.658], [4.539, 2.428, 26.617], [5.777, 9.743, 22.905], [4.489, 0.678, 24.662], [0.656, 5.925, 25.14], [0.36, 2.381, 23.046], [2.865, 4.016, 21.006], [1.886, 5.672, 19.074], [9.738, 7.676, 24.655], [1.769, 7.677, 24.86], [8.258, 9.24, 23.064], [9.787, 2.427, 26.615], [7.347, 9.426, 26.664], [7.346, 5.921, 26.669], [6.695, 7.954, 17.989], [5.904, 9.425, 25.142], [3.045, 5.812, 22.806], [8.42, 0.539, 15.472], [2.096, 2.425, 26.676], [9.502, 0.78, 22.584], [1.57, 2.48, 21.363], [3.597, 3.525, 18.292], [2.097, 9.426, 26.675], [0.304, 9.521, 22.82], [3.241, 7.675, 26.252], [7.018, 0.675, 24.849], [4.489, 4.182, 24.665], [1.769, 0.675, 24.862], [3.213, 9.256, 22.646], [0.656, 2.424, 25.144], [8.051, 4.114, 20.901], [6.789, 5.732, 21.069], [5.605, 5.822, 22.944], [9.788, 9.421, 26.615], [8.492, 7.671, 26.241], [9.437, 4.266, 22.481], [7.345, 2.422, 26.664], [3.983, 0.682, 22.605], [4.201, 7.459, 22.572], [0.655, 9.424, 25.143], [9.752, 7.645, 22.507], [7.019, 4.175, 24.85], [1.342, 1.893, 18.917], [7.783, 9.789, 17.573], [3.132, 7.408, 20.89], [7.015, 7.673, 24.857], [3.241, 4.175, 26.251], [9.788, 5.922, 26.612], [8.492, 4.172, 26.24], [0.35, 5.943, 23.018], [6.525, 6.531, 19.326], [4.538, 5.926, 26.626], [8.546, 3.362, 16.14], [2.096, 5.926, 26.671], [4.201, 4.095, 22.556], [4.995, 1.049, 20.852], [8.388, 6.106, 22.372], [4.54, 9.427, 26.621], [5.902, 5.922, 25.148], [0.581, 7.545, 21.02], [6.074, 2.278, 15.789], [8.709, 7.227, 17.743], [9.234, 6.169, 15.382], [10.329, 1.363, 20.868], [8.58, 7.167, 16.208], [7.128, 9.271, 21.644], [8.856, 9.993, 16.521], [7.654, 2.274, 15.236], [5.547, 4.114, 21.018], [8.332, 2.491, 22.768], [4.646, 0.53, 18.343], [9.19, 8.702, 15.753], [6.046, 7.755, 21.574], [2.831, 4.915, 17.712], [7.022, 7.4, 16.076], [2.984, 9.4, 19.213], [6.623, 1.756, 19.299], [0.001, 0.847, 18.857], [1.791, 4.499, 16.461], [4.819, 8.666, 17.669], [7.693, 2.702, 13.62], [9.078, 1.714, 18.794], [5.64, 0.633, 19.497], [6.222, 9.699, 19.794], [3.707, 9.701, 17.881], [7.715, 0.509, 21.4], [0.238, 9.801, 19.658], [-0.31, 10.534, 17.148], [2.387, 0.626, 21.266], [2.854, 10.107, 16.778], [4.011, 5.992, 17.16]]}, "run_times": ["melt and quench of 2 cells with the learned potential PET-MAD, 64 runs (176 atoms): 3,109 to 8,227 s each on 4 vCPUs (AMD EPYC, Intel Xeon).", "r²SCAN relaxation, 126 runs (176 atoms): 161 to 2,006 s each on 16 vCPUs (AMD EPYC, Intel Xeon).", "HSE06 single point, 3 runs (176 atoms): 823 to 1,023 s each on 16 vCPUs (AMD EPYC)."]}